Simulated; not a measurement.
{"formula": "Cu2MnIn", "space_group": "Fm-3m", "property": "an error bar on a formation energy", "method": {"name": "BEEF-vdW's ensemble, starting from the crystal as relaxed in r²SCAN", "program": "VASP 6.6.1", "settings": {"compare": "elements"}, "run_in": "BEEF-vdW", "as_run": ["Energies in BEEF-vdW, by VASP. Each spread is one standard deviation over its ensemble of functionals, with the structures and densities held.", "The crystal was relaxed again in BEEF-vdW, from its ground state's magnetic order, and its volume grew by 5.4%."], "by_quantity": ["formation energy: BEEF-vdW, with its ensemble's spread"], "in_general": "The crystal, its elements and competing phases are relaxed in BEEF-vdW, a trained functional with an ensemble of variants (Wellendorff et al., 2012). Of our 124 nonmagnetic compounds, 65% had a measured enthalpy within one spread. BEEF-vdW's formation enthalpies were 0.18 eV per atom too shallow for insulators, 0.12 for carbides, nitrides and borides, and about right for intermetallics. The spread misses errors that all variants share, as in NiO. VASP gives the energies, their parts, forces and stresses, and ASE makes the ensemble's members from the parts. Our own scripts step the structures to their minima, take differences between phases, and work out the members' spread and shares."}, "notes": ["Energies in BEEF-vdW, by VASP. Each spread is one standard deviation over its ensemble of functionals, with the structures and densities held.", "It wasn't set against any competing phase.", "All the ensemble's functionals are GGAs, so its spread leaves out what a U or exact exchange would do to d or f electrons with moments. Our 124 test compounds had no moments."], "values": {"formation_energy_in_BEEF-vdW_in_eV_per_atom": 0.036, "spread_of_the_formation_energy_over_BEEF-vdW's_ensemble_in_eV_per_atom": 0.102}, "structure": {"cell": {"a": 6.171}, "sites": [["Cu", "8c", 0.25, 0.25, 0.25], ["Mn", "4a", 0, 0, 0], ["In", "4b", 0.5, 0.5, 0.5]], "relaxed_in": "r²SCAN", "starting_structure": "a measured one from the Crystallography Open Database"}, "notes_on_the_results": {"notes": ["The crystal was relaxed again in BEEF-vdW, from its ground state's magnetic order, and its volume grew by 5.4%.", "Formation energy: 0.036 eV per atom, with a spread of 0.102, from fcc Cu (space group Fm-3m), α-Mn (space group I-43m, taken as ferrimagnetic, unlike the real metal) and tetragonal In (space group I4/mmm)."], "on_the_method": {"uncertainty_of_the_calculation": {"formation energy": "0.1 eV per atom"}}}, "run_times": {"this_calculation": ["VASP, BEEF-vdW single point (4 atoms, 5×5×5 k-mesh, spin-polarised, light settings): 31 s on 16 vCPUs (AMD EPYC).", "The learned potential PET-OMat, finite-difference Hessian to precondition DFT's relaxation, 2 runs (4 atoms): 4 to 6 s each on 4 vCPUs (AMD EPYC).", "VASP, BEEF-vdW relaxation, 2 runs (4 atoms, spin-polarised): 1.9 min (7×7×7 k-mesh, 4 steps) and 3.9 min (12×12×12 k-mesh, 3 steps) on 16 vCPUs.", "VASP, BEEF-vdW single point with its error ensemble, 3 runs: from 12 s (1 atom, 20×20×20 k-mesh) to 64 s (4 atoms, 12×12×12 k-mesh, spin-polarised) on 16 vCPUs, summing to 1.7 min.", "VASP, BEEF-vdW single point with its error ensemble (29 atoms, 6×6×6 k-mesh, spin-polarised): 30 min on 32 vCPUs (AMD EPYC).", "Together these used 18 vCPU-hours."]}}